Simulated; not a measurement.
{"formula": "ZrNiSn", "space_group": "F-43m", "property": "effective masses", "method": {"name": "r²SCAN without spin–orbit coupling or phonons, as the bare bands' conductivity masses, averaged over each edge's carriers at 300 K", "program": "The DFT code and BoltzTraP2 26.3.1", "known_error": "We have no test on the edges of a gap that may lie between d levels, whose masses depend strongly on the functional."}, "notes": ["The distance to the next band is the least at one k-point, among the states within 0.1 eV of the edge.", "The remaining notes are on the crystal's structure and ground state.", "In an intermetallic compound, boride, carbide or silicide of a transition metal, the gap in r²SCAN can be too wide as well as too narrow."], "caution": "The crystal's structure or ground state is in some doubt; see the notes after the results.", "structure": {"cell": {"a": 6.114}, "sites": [["Zr", "4a", 0, 0, 0], ["Ni", "4c", 0.25, 0.25, 0.25], ["Sn", "4b", 0.5, 0.5, 0.5]], "relaxed_in": "r²SCAN", "starting_structure": "a calculated one from the Materials Project"}, "values": {"electron_mass_mₑ": 0.6, "electron_density_of_states_mass_mₑ": 1.7, "effective_density_of_conduction_states_at_300_K_per_cm3": 5.7e+19, "conduction_bottom_at": "X", "distance_to_the_next_conduction_band_eV": 1.41, "hole_mass_mₑ": 0.89, "hole_density_of_states_mass_mₑ": 3.1, "effective_density_of_valence_states_at_300_K_per_cm3": 1.4e+20, "valence_top_at": "Γ", "distance_to_the_next_valence_band_eV": 0.0}, "measured": ["The measured electron mass is 2.9 mₑ, a density-of-states mass, with all three valleys, at 17 K, by angle-resolved photoemission, on a single crystal doped with antimony (Fu et al., Advanced Science, 2019).", "A mass that is measured cold, with few carriers, is for the band's edge, and in a polar crystal is raised by phonons, unless it has been corrected for that. A light band usually flattens away from its edge, so a mean over warm carriers is somewhat heavier."], "ground_state": {"method": "r²SCAN", "program": "dft", "energy_above_hull_meV_per_atom": 0, "magnetic_order": "none"}, "notes_on_the_results": {"notes": ["Three bands meet at the valence top.", "The remaining notes are on the crystal's structure and ground state.", "Learned potentials relaxed some other structures of this formula and put them higher, and DFT didn't calculate them, so one may still be lower."]}, "run_times": {"this_property": ["r²SCAN single point with band energies, 7 runs (3 atoms, 7×7×7 k-mesh): from 5 s (bands at 1 k-point) to 10 s (bands at 320 k-points) on 4 vCPUs (AMD EPYC), summing to 55 s.", "BoltzTraP2, band interpolation and Boltzmann transport (3 atoms, 4 bands, 648 irreducible k-points): 39 s on 4 vCPUs (AMD EPYC).", "Together these used 6.3 vCPU-minutes."]}}